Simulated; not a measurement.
{"formula": "Sr2SnSe3", "space_group": "Immm", "property": "point defect", "of": {"defect": "Se vacancy", "site": ["Se", "4j", 0.5, 0, 0.1638]}, "method": {"name": "r²SCAN+rVV10 supercell at one k-point, searched from several starting structures in PBEsol, corrected for its size, and set against HSE06's band edges", "program": "VASP 6.6.1, with our DFT code for the band edges and the permittivity, and pydefect 0.10.1 for the correction", "known_error": "Seven anion vacancies' levels were 0.6 eV from measured ones on average; formation energies were 0.5 eV off for Schottky and Frenkel pairs, nearly all in halides, and a like calculation of neutral oxygen vacancies was 0.8 eV off."}, "notes": ["The remaining notes are on the crystal's structure and ground state.", "The gap in r²SCAN+rVV10 is typically 20 to 30% too narrow, by our tests."], "caution": "Some of these results are doubtful; see the notes after them.", "values": {"stable_charges": null, "transition_levels": null, "formation_energy_with_fermi_level_at_valence_band_top_eV": null, "formation_energy_with_fermi_level_in_mid_gap_eV": null}, "structure": {"cell": {"a": 4.367, "b": 6.161, "c": 13.13}, "sites": [["Sr", "4i", 0, 0, 0.3341], ["Sn", "2a", 0, 0, 0], ["Se", "2d", 0.5, 0, 0.5], ["Se", "4j", 0.5, 0, 0.1638]], "relaxed_in": "r²SCAN+rVV10", "starting_structure": "a calculated one from the Alexandria database"}, "ground_state": {"method": "r²SCAN+rVV10", "program": "our DFT code", "energy_above_hull_meV_per_atom": 38, "magnetic_order": "none"}, "notes_on_the_results": {"notes": ["By its imaginary polar vibration the perfect crystal would distort at 0 K, and these numbers are for the undistorted form.", "Charges from +2 to 0 were calculated, in a supercell of 48 atoms whose images lie 10.7 Å apart. There, at one mean-value k-point, away from Γ, VASP relaxed seven defect structures with PBEsol, and then, with r²SCAN+rVV10, the best at each charge that the defect held. A relaxation stops, often at its first step in the second functional, once it is predicted to gain under 4 meV more in the first or 8 meV in the second, and that gain is counted. One that runs out of steps may have up to 50 meV left. The size correction (after Kumagai and Oba) uses a static permittivity taken as 19 to over 200 by axis. In our DFT code's perturbation theory with r²SCAN a polar vibration is imaginary, at 82i cm⁻¹, so the crystal has no static permittivity of its own, and that vibration is taken as real and very soft. Of two sites it is on the one that is lowest at a charge of +2, by 0.03 eV in PBEsol. Its other charges were started only there, and on another site its levels may differ.", "The band edges are HSE06's, by our DFT code, 1.8 eV apart. Aligned by the mean electrostatic potential, HSE06's valence-band top lies 0.19 eV below r²SCAN+rVV10's, and its conduction-band bottom 0.11 eV above r²SCAN+rVV10's, whose gap is 1.52 eV with the supercell's settings. These values leave out spin–orbit coupling, which narrows the ground state's gap by 0.04 eV. Unless it is said below, a deep level stays put while those edges move, so its depth changes by that edge's shift.", "The defect's levels aren't settled, since the perfect crystal itself gains by the distortion that the defect sets off.", "What follows is what came out all the same, and none of it is settled. Started from the distortion around one of the defect's states, the perfect supercell falls by 0.53 eV in PBEsol, and each state's energy may hold a gain of that kind. As the Fermi level rises through the gap, the defect's charge goes from +2 to +1, then 0. (+2/+1) lies 1.10 eV above the valence-band top and 0.72 eV below the conduction-band bottom: its electron traps itself on a single Sn (one with 4 Se neighbours). That comes from the closed shell's own orbital, counted from the band edge, which avoids the self-interaction that spreads such a carrier. This level moves with that edge, so HSE06's shift is no part of its depth. In our tests an electron that spreads this far over its neighbours came out up to 1 eV deeper than in HSE06, where that charge often wasn't stable. (+1/0) lies 1.29 eV above the valence-band top and 0.53 eV below the conduction-band bottom.", "At a charge of +2, its 2 nearest Sn (at first 3.06 Å away) move about 0.05 Å outwards, and its 4 nearest Sr (at first 3.08 to 3.13 Å away) move about 0.15 Å outwards. At a charge of 0, its 2 nearest Sn (at first 3.06 Å away) move about 0.45 Å inwards, and its 4 nearest Sr (at first 3.08 to 3.13 Å away) move about 0.05 Å outwards. At a charge of +1 the defect has the trapped electron. 48% of its orbital is on one Sn, with 6% on another Sn nearby. The first Sn's 4 bonds to Se, of 2.66 to 3.11 Å, change by between −0.08 and +1.08 Å. The Sn moves 0.81 Å relative to those neighbours.", "Formation energy, not settled: 1.60 eV with the Fermi level in mid-gap (−0.23 eV at the valence-band top and 2.16 eV at the conduction-band bottom), under the conditions of growth that favour the defect most, with a chemical potential, counted from the element at 0 K, of −0.96 eV for Se, in equilibrium with elemental Sn and solid SnSe from the Materials Project. Under the conditions that favour it least, it costs 0.58 eV more. Where the energy is below zero, the defect would form until it had moved the Fermi level. These energies put the crystal 38 meV per atom above its competing phases of other formulas, so it is taken as level with them, which narrows the chemical potentials' range or fixes them.", "At a charge of +1 the defect can capture a hole from the valence-band top, which frees 1.10 eV. Its luminescence isn't settled, since its levels aren't, so these numbers are only for information. The atoms then move, by 10.0 amu^½ Å in mass-weighted distance, and give 0.70 eV to phonons, so the emission peaks at 0.40 eV. Of that relaxation, 0.21 eV is the correction for the cell's size, mostly for the ions' polarisation beyond it. The motion and its forces are only those within the cell. By the forces that set off that motion, the phonons' mean energy is 9 meV, and so the Huang–Rhys factor is 78. That makes the band 0.19 eV wide at half its height in the cold, and 0.45 eV at 300 K. The two states' parabolas cross 0.06 eV up, which is the classical barrier to capture without light. Any error in HSE06's gap passes into these energies.", "No run was made at a negative charge, since the search stops where PBEsol shows no level of the defect's own for more electrons, so such a state isn't ruled out.", "Another form of this crystal is 4 meV per atom lower, so this one may be unstable to a distortion that this supercell can't hold."]}, "run_times": {"this_property": ["Our DFT code, r²SCAN single point, 2 runs (6 atoms): 7 s (48 k-points) and 9 s (240 k-points) on 4 vCPUs (AMD EPYC).", "Our DFT code, r²SCAN single point with band energies, 3 runs (6 atoms, 48 k-points): from 7 s (bands at 15 k-points) to 13 s (bands at 80 k-points) on 4 vCPUs (AMD EPYC), summing to 29 s.", "Our DFT code, HSE06 single point with band energies (6 atoms, 48 k-points, bands at 6 k-points): 82 s on 16 vCPUs (AMD EPYC).", "Our DFT code, r²SCAN single point with band energies (6 atoms, 135 k-points, bands at 4 k-points): 9 s on 4 vCPUs (AMD EPYC).", "Our DFT code, r²SCAN DFPT Γ-point phonons, permittivity and Born charges with their ground state (6 atoms, 72 k-points, 243-point k-mesh for the density and further k-points of its own for the field's response): 72 s on 16 vCPUs (AMD EPYC).", "pydefect, finite-size charge corrections, 11 runs: 2 to 8 s each on 4 vCPUs, summing to 39 s.", "Its runs, timed or not, include those on the perfect crystal, and any on an element, but not those behind its hull of competing phases."]}}